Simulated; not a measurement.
{"formula": "Sr10O(PO4)6", "space_group": "P3", "property": "spin–orbit splittings at the band edges", "method": {"name": "r²SCAN with spin–orbit coupling", "program": "dft", "known_error": "In our tests on 11 semiconductors with no atom heavier than tellurium, r²SCAN's split-off energies were typically 5% under the measured ones (in Carrier and Wei, arXiv:cond-mat/0403409), while its gaps are usually too narrow, and its spin splittings have had only one test against measurement (Sakano et al., arXiv:1205.3005)."}, "notes": ["The bands, and so the gap, were made self-consistent with spin–orbit coupling, with no atom moved.", "The remaining notes are on the crystal's structure and ground state.", "The gap in r²SCAN is typically 20 to 30% too narrow, by our tests."], "structure": {"cell": {"a": 9.744, "c": 7.264}, "sites": [["Sr", "1a", 0, 0, 0], ["Sr", "1a", 0, 0, 0.4913], ["Sr", "1b", "1/3", "2/3", 0.0292], ["Sr", "1b", "1/3", "2/3", 0.5213], ["Sr", "3d", 0.4107, 0.3492, 0.7672], ["Sr", "3d", 0.4299, 0.1086, 0.2547], ["P", "3d", 0.027, 0.3039, 0.7613], ["P", "3d", 0.0727, 0.7083, 0.2644], ["O", "1c", "2/3", "1/3", 0.164], ["O", "3d", 0.038, 0.611, 0.0851], ["O", "3d", 0.0954, 0.8799, 0.7281], ["O", "3d", 0.1448, 0.4837, 0.7727], ["O", "3d", 0.1833, 0.1831, 0.254], ["O", "3d", 0.1952, 0.4496, 0.2867], ["O", "3d", 0.3054, 0.0687, 0.94], ["O", "3d", 0.3649, 0.0951, 0.6074], ["O", "3d", 0.4063, 0.4075, 0.4288]], "relaxed_in": "r²SCAN", "starting_structure": "a calculated one from the Materials Project"}, "values": {"r²SCAN_gap_without_the_coupling_eV": 3.25, "r²SCAN_gap_with_the_coupling_eV": 3.25, "valence_top_at": "Γ", "conduction_bottom_at": "Γ", "valence_spin_splitting_meV": 1, "conduction_spin_splitting_meV": 0, "conduction_spin_splitting_coefficient_α_eV_Å": "under 0.05"}, "ground_state": {"method": "r²SCAN", "program": "dft", "energy_above_hull_meV_per_atom": 14, "magnetic_order": "none"}, "notes_on_the_results": {"notes": ["Without the coupling, the valence edge at Γ has three levels within 164 meV. With it, the second pair of levels there lies under 1 meV lower than the first, and the third 165 meV lower. The closest fit to one threefold level has a split-off energy of 1.2 meV. That doesn't count as a value, since unrelated levels can fit so small an energy by chance.", "Without the coupling, the conduction edge isn't a threefold level that lies clear of the other bands, so it gets no split-off energy.", "Spins at the valence edge: the band's two branches lie within 1 meV of each other. At Γ the level is fourfold, or nearly, so no one linear coefficient describes it.", "Spins at the conduction edge: the band's two branches lie within 1 meV of each other. Near Γ they have no splitting that is linear in k, or one with a coefficient under 0.05 eV Å."]}, "run_times": {"this_property": ["r²SCAN+SOC single point with band energies (41 atoms, 18 k-points, with a search for the band edges over many further k-points): 2.3 min on 16 vCPUs (AMD EPYC)."]}}